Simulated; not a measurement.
{"formula": "MgV2O6", "space_group": "C2/m", "property": "spin–orbit splittings at the band edges", "method": {"name": "r²SCAN with spin–orbit coupling", "program": "dft", "known_error": "In our tests on 11 semiconductors with no atom heavier than tellurium, r²SCAN's split-off energies were typically 5% under the measured ones (in Carrier and Wei, arXiv:cond-mat/0403409), while its gaps are usually too narrow, and its spin splittings have had only one test against measurement (Sakano et al., arXiv:1205.3005)."}, "notes": ["The bands, and so the gap, were made self-consistent with spin–orbit coupling, with no atom moved.", "The crystal has an inversion, which with time reversal keeps every level twofold, so no band's spins are split.", "Coordinates of k are in the reciprocal axes of the conventional cell.", "The remaining notes are on the crystal's structure and ground state.", "A crystal with this formula and space group has been made, but this one began from another, predicted structure, and needn't have the same arrangement of atoms.", "In our tests on thirteen oxides of pentavalent V, the gap in r²SCAN was from 13% narrower than the measured one to 30% wider, and more often wider."], "caution": "The crystal's structure or ground state is in some doubt; see the notes after the results.", "values": {"r²SCAN_gap_without_the_coupling_eV": 2.97, "r²SCAN_gap_with_the_coupling_eV": 2.97, "valence_top_at": "zone-boundary point k = (0, 0, 0.5)", "conduction_bottom_at": "zone-boundary point k = (0.5, 0.5, 0)", "valence_spin_splitting_meV": 0, "valence_spin_splitting_coefficient_α_eV_Å": 0, "conduction_spin_splitting_meV": 0, "conduction_spin_splitting_coefficient_α_eV_Å": 0}, "structure": {"cell": {"a": 9.733, "b": 3.46, "c": 6.996, "beta": 98.61}, "sites": [["Mg", "2a", 0, 0, 0], ["V", "4i", 0.2523, 0, 0.6903], ["O", "4i", 0.1035, 0, 0.7694], ["O", "4i", 0.2217, 0, 0.392], ["O", "4i", 0.3791, 0, 0.8815]], "relaxed_in": "r²SCAN", "starting_structure": "a calculated one from the Alexandria database"}, "ground_state": {"method": "r²SCAN", "program": "dft", "energy_above_hull_meV_per_atom": 19, "magnetic_order": "none"}, "notes_on_the_results": {"notes": ["Without the coupling, neither edge is a threefold level that lies clear of the other bands, so no split-off energy is given.", "The remaining notes are on the crystal's structure and ground state.", "The crystal lies 19 meV per atom above another structure of this formula, one built by analogy with a form of NiV₂O₆, in space group C2/c.", "Another structure of this formula, a measured one (COD 1522587) in space group C2/m too but 13% smaller in volume, lies 6 meV per atom below the crystal."]}, "run_times": {"this_property": ["r²SCAN+SOC single point with band energies (9 atoms, 80 k-points, with a search for the band edges over many further k-points): 8 s on 16 vCPUs (AMD EPYC)."]}}